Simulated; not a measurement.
{"material": "amorphous SiO₂/largely crystalline HfO₂ with an oxide layer of 50% Ce and 50% Sc", "family": "dipole layers between amorphous silica and largely crystalline hafnia", "design": {"dopant": "Sc", "codopant": "Ce", "share": 50}, "added_cations_1e14_per_cm2": {"Ce": 3.63, "Sc": 3.63}, "method": "Learned potentials made this structure. NEP89 quenched the two films, and PET-MAD relaxed them, and then, with every mass set to 25 u, melted the middle of the stack at 5000 K, held it at 3200 K for 4.5 ps, cooled it to 1400 K in 9 ps and then to 100 K, and relaxed it. r²SCAN at 500 eV (PAW, Γ point, dipole correction) then relaxed it for up to 12 steps, towards 0.12 eV/Å. Atoms tagged 0 stayed where the potentials put them, and those tagged 2 moved as one body. The undoped stacks' and crystalline oxides' values were calculated beforehand in the DFT code, with the same PAW files. A threshold shift is the vacuum step of a blank, which is the same stack with a layer of HfO₂, less this stack's.", "check_against_measurements": "This method missed its check: for six elements, differences between mean shifts were 0.32 V off, where 0.25 was allowed and predicting no change gives 0.44. That supports a large change's direction, and not its size. The other quantities are unchecked. No measured shift was compared for Ce. Measured with Sc alone, in other stacks: −0.05 V for a whole film of its oxide, with fixed charge taken out (Adachi et al., ECS Transactions 11(4), 157, 2007).", "limits": "There is no silicon channel, gate metal or fixed charge, and the layer was put at the interface by hand. The potentials have no explicit long-range electrostatics. PET-MAD's energies favour large dipoles more than r²SCAN's do, so it probably exaggerates differences between layers. The slab's free faces can set its gap. The melt's height is fixed by an assumed volume for each oxide, which the added thickness mostly repeats.", "note": "This is one small glass. Its step scatters from glass to glass by 0.6 to 1.2 V, depending on the layer, so only the mean of many is a prediction. A state's shares are as the DFT code divides it among the atoms, and another division would give other shares.", "zero_of_the_shifts": "The blank only adds HfO₂ to HfO₂, which should shift nothing, yet its vacuum step lies 0.26 ± 0.05 V from that of the stack with no layer, for an unknown cause. So the zero of these shifts is unsure by about that much, and those from the blank were mostly more negative than the measured ones.", "threshold_shift_of_all_cells_V": {"mean": -0.417, "standard_error": 0.062, "cells": 126, "mean_from_the_stack_with_no_layer": -0.152}, "r2SCAN": {"vacuum_step_hafnia_less_silica_eV": -0.728, "slab_gap_eV": 0.976, "highest_filled_state_shares": {"O": 0.95, "Si": 0.0, "Hf": 0.05, "Ce": 0.0, "Sc": 0.0}, "lowest_empty_state_shares": {"O": 0.03, "Si": 0.0, "Hf": 0.0, "Ce": 0.96, "Sc": 0.0}, "threshold_shift_V": -0.952, "largest_force_left_eV_per_angstrom": 0.21, "dopants": {"Ce": {"effective_coordination_number": 4.68, "oxygen_bond_angstrom": 2.225, "share_of_its_oxygens_on_Si": 0.37, "share_of_its_oxygens_on_Hf": 0.53}, "Sc": {"effective_coordination_number": 5.0, "oxygen_bond_angstrom": 2.076, "share_of_its_oxygens_on_Si": 0.53, "share_of_its_oxygens_on_Hf": 0.58}}, "Si_O_Si_bridges": 38, "oxygens_on_one_Si": 20, "O_O_bonds": 0}, "structure_from_the_learned_potentials": {"cell_angstrom": [10.5, 10.5, 29.0], "elements": "O O Si O O Si O Si Si O O O Si O O O O O O O O O O Si O O O O O Si Si O Si Si O O O O Si O O O O Si Si O Si Si Si O O Si Si O Si O O O Si O O O Si O Si O O Si O O O Si O O Hf O O O Hf O Hf O O O O O O Hf O O Hf O O O O O Hf O Hf O Hf O Hf O Hf Hf O Hf Hf Hf O Hf O O Hf O O Hf O Hf O Hf O O O O O O O O Hf Hf O Hf O O O O Hf O Hf O O O O O O Ce O O O O Sc Ce O O Ce O Sc Sc O O O Sc Ce O", "tags": "1011100100000111101111000110011001011110001000101000001011010010000110101212212112111221121111211222112222122221212121221122122111121112222112121111111111111111111111", "positions_angstrom": [[6.758, 8.236, 11.235], [4.267, 9.809, 8.669], [2.791, 2.914, 10.393], [2.714, 0.785, 16.864], [3.864, 10.474, 12.612], [1.011, 0.326, 6.621], [6.202, 9.382, 6.748], [4.339, 5.742, 15.925], [4.406, 6.244, 7.09], [1.91, 1.123, 5.52], [3.037, 5.492, 7.481], [6.726, 3.792, 5.06], [10.164, 8.204, 6.509], [0.889, 6.449, 10.127], [6.91, 1.587, 11.246], [3.905, 8.237, 11.321], [9.64, 4.503, 11.758], [7.624, 4.59, 7.479], [2.175, 9.85, 10.437], [6.023, 6.377, 18.241], [4.171, 3.554, 11.07], [3.21, 1.516, 9.673], [8.337, 10.475, 7.739], [10.288, 6.881, 9.05], [7.386, 8.302, 8.787], [2.116, 3.884, 9.274], [8.46, 10.126, 10.396], [5.408, 3.419, 7.342], [9.9, 5.67, 8.044], [2.891, 9.429, 11.816], [1.449, 9.329, 14.431], [10.489, 1.35, 7.327], [3.357, 1.663, 6.047], [5.516, 4.484, 11.161], [8.288, 2.269, 6.407], [1.063, 4.802, 13.531], [5.26, 6.072, 11.141], [6.233, 4.195, 12.587], [7.997, 8.582, 10.24], [9.252, 4.658, 5.557], [2.946, 2.609, 7.328], [0.332, 9.541, 5.896], [1.711, 8.896, 12.845], [2.288, 4.052, 7.656], [7.985, 3.82, 6.088], [8.599, 2.178, 9.043], [8.349, 1.291, 10.534], [4.647, 9.438, 7.128], [2.869, 0.026, 9.141], [0.233, 6.815, 5.874], [1.908, 10.267, 7.846], [6.268, 4.406, 8.332], [8.918, 1.454, 7.645], [4.84, 5.424, 5.724], [1.828, 4.639, 14.982], [10.433, 8.205, 8.123], [10.091, 2.662, 14.55], [6.424, 4.053, 9.878], [7.622, 9.087, 7.402], [9.169, 7.414, 10.298], [4.16, 0.255, 6.274], [5.475, 5.844, 8.299], [8.808, 3.32, 15.339], [4.175, 7.852, 6.88], [10.364, 5.351, 6.512], [8.543, 8.26, 6.349], [1.026, 4.237, 6.655], [5.327, 7.586, 11.67], [5.848, 6.115, 15.421], [4.233, 2.712, 5.13], [5.49, 7.682, 13.293], [5.255, 3.833, 5.746], [5.009, 8.933, 18.348], [6.667, 0.7, 23.879], [9.41, 3.04, 18.931], [6.67, 4.2, 23.889], [1.416, 0.698, 23.88], [7.851, 7.759, 19.942], [2.711, 9.441, 23.511], [4.007, 7.129, 16.763], [7.136, 5.922, 19.843], [9.437, 2.448, 22.12], [2.655, 0.386, 19.759], [2.074, 3.101, 15.578], [4.328, 4.472, 16.888], [9.108, 7.7, 23.932], [6.715, 5.947, 21.927], [5.758, 2.398, 19.542], [9.524, 1.704, 11.546], [6.712, 9.45, 21.922], [4.058, 6.969, 18.858], [0.29, 7.84, 20.254], [5.63, 1.815, 17.548], [0.368, 10.086, 17.762], [6.716, 2.457, 21.925], [1.106, 0.379, 14.641], [0.533, 1.443, 16.248], [1.464, 5.944, 21.927], [2.714, 2.444, 23.513], [6.668, 7.701, 23.881], [9.347, 9.074, 16.893], [7.72, 2.162, 19.215], [7.963, 9.447, 23.506], [4.184, 9.443, 22.12], [0.05, 0.698, 22.406], [7.964, 2.446, 23.51], [2.482, 8.378, 18.53], [7.964, 5.947, 23.513], [2.712, 5.942, 23.515], [0.049, 7.697, 22.407], [3.857, 7.694, 23.938], [3.459, 9.454, 17.073], [3.862, 4.193, 23.939], [6.449, 0.133, 13.914], [5.298, 7.695, 22.41], [2.932, 9.043, 15.112], [4.186, 5.945, 22.127], [0.092, 3.018, 12.541], [1.415, 7.694, 23.882], [0.052, 4.198, 22.41], [5.337, 9.509, 16.002], [1.13, 9.671, 19.671], [9.108, 0.695, 23.931], [9.435, 9.448, 22.114], [0.148, 0.862, 20.281], [3.856, 0.689, 23.933], [1.466, 2.454, 21.926], [5.737, 4.306, 20.246], [0.341, 3.926, 20.182], [8.675, 4.92, 15.178], [3.829, 2.539, 16.751], [5.303, 4.197, 22.414], [0.798, 2.343, 18.139], [1.918, 2.216, 19.825], [3.664, 2.722, 18.923], [4.188, 2.447, 22.126], [1.462, 9.445, 21.924], [9.112, 4.195, 23.933], [5.298, 0.695, 22.408], [5.605, 0.555, 20.284], [6.5, 9.219, 19.736], [1.419, 4.197, 23.888], [4.825, 1.946, 15.029], [9.436, 5.947, 22.123], [0.294, 8.448, 15.167], [9.222, 2.914, 16.864], [5.274, 7.611, 20.373], [6.888, 0.82, 16.078], [7.543, 9.439, 17.827], [8.704, 4.93, 19.065], [1.8, 2.687, 11.624], [9.224, 6.817, 13.37], [4.822, 9.417, 14.083], [0.576, 6.102, 19.093], [3.27, 5.42, 14.747], [0.977, 5.415, 16.12], [5.736, 1.928, 13.025], [10.026, 7.225, 17.478], [0.068, 6.143, 11.944], [6.329, 7.799, 16.799], [7.454, 2.607, 14.819], [9.13, 0.397, 15.99], [2.608, 5.69, 19.154], [9.994, 6.555, 15.506], [7.331, 6.147, 13.803], [8.057, 7.721, 15.728]]}, "structure_after_r2SCAN": {"cell_angstrom": [10.5, 10.5, 29.0], "elements": "O O Si O O Si O Si Si O O O Si O O O O O O O O O O Si O O O O O Si Si O Si Si O O O O Si O O O O Si Si O Si Si Si O O Si Si O Si O O O Si O O O Si O Si O O Si O O O Si O O Hf O O O Hf O Hf O O O O O O Hf O O Hf O O O O O Hf O Hf O Hf O Hf O Hf Hf O Hf Hf Hf O Hf O O Hf O O Hf O Hf O Hf O O O O O O O O Hf Hf O Hf O O O O Hf O Hf O O O O O O Ce O O O O Sc Ce O O Ce O Sc Sc O O O Sc Ce O", "tags": "1011100100000111101111000110011001011110001000101000001011010010000110101212212112111221121111211222112222122221212121221122122111121112222112121111111111111111111111", "positions_angstrom": [[6.848, 8.142, 11.285], [4.267, 9.809, 8.669], [2.812, 2.875, 10.364], [2.683, 0.463, 16.454], [3.776, 10.166, 12.538], [1.011, 0.326, 6.621], [6.202, 9.382, 6.748], [4.477, 5.289, 15.588], [4.406, 6.244, 7.09], [1.91, 1.123, 5.52], [3.037, 5.492, 7.481], [6.726, 3.792, 5.06], [10.164, 8.204, 6.509], [1.006, 6.542, 10.025], [6.825, 1.398, 11.032], [3.992, 8.019, 11.079], [9.87, 4.523, 11.475], [7.624, 4.59, 7.479], [2.165, 9.678, 10.387], [6.216, 5.861, 17.847], [4.19, 3.519, 11.009], [3.174, 1.448, 9.694], [8.337, 10.475, 7.739], [10.288, 6.881, 9.05], [7.386, 8.302, 8.787], [2.118, 3.86, 9.274], [8.548, 10.055, 10.377], [5.408, 3.419, 7.342], [9.9, 5.67, 8.044], [2.912, 9.097, 11.687], [1.494, 8.848, 14.263], [10.489, 1.35, 7.327], [3.357, 1.663, 6.047], [5.592, 4.329, 11.162], [8.288, 2.269, 6.407], [0.966, 4.725, 13.6], [5.507, 5.937, 11.291], [6.345, 3.908, 12.523], [8.032, 8.531, 10.234], [9.252, 4.658, 5.557], [2.946, 2.609, 7.328], [0.332, 9.541, 5.896], [1.809, 8.339, 12.69], [2.288, 4.052, 7.656], [7.985, 3.82, 6.088], [8.599, 2.178, 9.043], [8.331, 1.216, 10.457], [4.647, 9.438, 7.128], [2.853, -0.037, 9.148], [0.233, 6.815, 5.874], [1.908, 10.267, 7.846], [6.268, 4.406, 8.332], [8.918, 1.454, 7.645], [4.84, 5.424, 5.724], [1.956, 4.316, 14.856], [10.433, 8.205, 8.123], [10.12, 2.368, 14.339], [6.467, 3.982, 9.846], [7.622, 9.087, 7.402], [9.19, 7.354, 10.276], [4.16, 0.255, 6.274], [5.475, 5.844, 8.299], [8.787, 3.0, 15.088], [4.175, 7.852, 6.88], [10.364, 5.351, 6.512], [8.543, 8.26, 6.349], [1.026, 4.237, 6.655], [5.387, 7.501, 11.662], [5.972, 5.596, 15.06], [4.233, 2.712, 5.13], [5.408, 7.628, 13.28], [5.255, 3.833, 5.746], [5.041, 8.308, 18.151], [6.835, 0.012, 23.551], [9.438, 2.474, 18.604], [6.838, 3.511, 23.561], [1.584, 0.009, 23.551], [7.998, 7.17, 19.633], [2.879, 8.752, 23.182], [4.183, 6.673, 16.411], [7.25, 5.364, 19.516], [9.605, 1.759, 21.792], [2.786, -0.371, 18.943], [2.117, 2.741, 15.278], [4.345, 4.078, 16.627], [9.276, 7.011, 23.603], [6.883, 5.258, 21.599], [5.904, 1.777, 19.269], [9.431, 1.688, 11.521], [6.88, 8.761, 21.594], [4.205, 6.285, 18.491], [0.392, 7.079, 19.923], [5.754, 1.51, 17.242], [0.506, 9.202, 17.585], [6.884, 1.768, 21.597], [1.08, -0.108, 14.286], [0.689, 1.102, 15.79], [1.632, 5.255, 21.599], [2.882, 1.755, 23.185], [6.836, 7.012, 23.552], [9.443, 8.509, 16.626], [7.84, 1.423, 18.873], [8.131, 8.758, 23.177], [4.352, 8.754, 21.792], [0.218, 0.009, 22.077], [8.132, 1.757, 23.181], [2.564, 7.59, 18.293], [8.132, 5.258, 23.184], [2.88, 5.253, 23.186], [0.217, 7.008, 22.078], [4.025, 7.005, 23.609], [3.408, 9.124, 17.138], [4.03, 3.504, 23.611], [6.521, -0.191, 13.849], [5.466, 7.006, 22.081], [2.886, 8.66, 15.095], [4.354, 5.256, 21.798], [0.084, 3.001, 12.375], [1.583, 7.005, 23.554], [0.22, 3.509, 22.082], [5.286, 9.345, 16.01], [1.258, 8.866, 19.418], [9.276, 0.006, 23.602], [9.603, 8.759, 21.786], [0.415, 0.129, 19.986], [4.024, 0.0, 23.604], [1.634, 1.765, 21.598], [5.886, 3.676, 19.89], [0.514, 3.205, 19.819], [8.717, 4.578, 14.779], [3.905, 2.109, 16.532], [5.471, 3.508, 22.085], [0.738, 1.711, 17.784], [1.924, 1.535, 19.45], [3.698, 2.096, 18.649], [4.356, 1.758, 21.798], [1.63, 8.756, 21.595], [9.28, 3.506, 23.605], [5.466, 0.006, 22.079], [5.702, -0.089, 19.957], [6.609, 8.581, 19.446], [1.587, 3.508, 23.56], [4.77, 1.53, 14.759], [9.604, 5.258, 21.795], [0.318, 7.968, 14.953], [9.081, 2.638, 16.622], [5.444, 6.864, 20.037], [7.086, 0.359, 15.942], [7.6, 8.911, 17.547], [8.845, 4.349, 18.857], [1.839, 2.656, 11.614], [9.347, 6.648, 13.176], [4.708, 9.332, 14.12], [0.755, 5.433, 18.649], [3.393, 4.979, 14.419], [1.242, 5.047, 16.117], [5.863, 1.678, 12.943], [9.898, 6.588, 17.1], [0.276, 6.166, 11.832], [6.298, 7.402, 16.506], [7.471, 2.21, 14.594], [9.3, -0.012, 15.897], [2.743, 5.0, 18.843], [10.195, 6.0, 15.192], [7.425, 6.085, 13.549], [7.959, 7.443, 15.315]]}, "run_times": ["melt and quench of 2 cells with the learned potential PET-MAD, 64 runs (166 atoms): 2,159 to 4,455 s each on 4 vCPUs (AMD EPYC, Intel Xeon).", "r²SCAN relaxation, 127 runs (166 atoms): 387 to 5,953 s each on 16 vCPUs (AMD EPYC, Intel Xeon).", "HSE06 single point, 4 runs (166 atoms): 468 to 1,099 s each on 16 vCPUs (AMD EPYC, Intel Xeon)."]}